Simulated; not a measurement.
{"formula": "PbMg(CO3)2", "space_group": "R-3", "property": "spin–orbit splittings at the band edges", "method": {"name": "r²SCAN with spin–orbit coupling", "program": "dft", "known_error": "In our tests on 11 semiconductors with no atom heavier than tellurium, r²SCAN's split-off energies were typically 5% under the measured ones (in Carrier and Wei, arXiv:cond-mat/0403409), while its gaps are usually too narrow, and its spin splittings have had only one test against measurement (Sakano et al., arXiv:1205.3005)."}, "notes": ["The bands, and so the gap, were made self-consistent with spin–orbit coupling, with no atom moved.", "The crystal has an inversion, which with time reversal keeps every level twofold, so no band's spins are split.", "Coordinates of k are in the reciprocal axes of the conventional cell.", "The remaining notes are on the crystal's structure and ground state.", "The gap in r²SCAN is typically 20 to 30% too narrow, by our tests.", "With spin–orbit coupling a gap in r²SCAN is usually too narrow, so it needn't be nearer the real one than the gap without."], "structure": {"cell": {"a": 4.94, "c": 16.513}, "sites": [["Pb", "3a", 0, 0, 0], ["Mg", "3b", 0, 0, 0.5], ["C", "6c", 0, 0, 0.239], ["O", "18f", 0.0471, 0.4448, 0.9071]], "relaxed_in": "r²SCAN", "starting_structure": "a calculated one, made by putting other elements into a structure from the Materials Project or the Crystallography Open Database and relaxing it with the learned potential PET-OMat"}, "values": {"r²SCAN_gap_without_the_coupling_eV": 4.81, "r²SCAN_gap_with_the_coupling_eV": 4.22, "valence_top_at": "near k = (0.18, 0.15, 1.16)", "conduction_bottom_at": "zone-boundary point k = (0.5, 0, 0.5)", "valence_spin_splitting_meV": 0, "valence_spin_splitting_coefficient_α_eV_Å": 0, "conduction_spin_splitting_meV": 0, "conduction_spin_splitting_coefficient_α_eV_Å": 0}, "ground_state": {"method": "r²SCAN", "program": "dft", "energy_above_hull_meV_per_atom": 0, "magnetic_order": "none"}, "notes_on_the_results": {"notes": ["Without the coupling, neither edge is a threefold level that lies clear of the other bands, so no split-off energy is given."]}, "run_times": {"this_property": ["r²SCAN+SOC single point with band energies (10 atoms, 81 k-points, with a search for the band edges over many further k-points): 6 s on 16 vCPUs (AMD EPYC)."]}}